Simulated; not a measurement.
{"material": "amorphous As₃₆In₇Se₅₇", "family": "selector and phase-change alloys", "design": {"base": "Se", "second": "As", "second_percent": 36, "third": "In", "third_percent": 7, "fourth": null, "fourth_percent": 0}, "nominal_atomic_percent": {"As": 36.0, "In": 7.0, "Se": 57.0}, "method": "One cell of this glass, which learned potentials quenched from the melt and DFT then relaxed. One cell's values scatter about the glass's. The melts were cooled under a load, which was chosen to bring six trial glasses near their measured densities. So fast a quench leaves more disorder than a real glass has, and the composition may really crystallise or unmix. VASP then calculated the cells in r²SCAN+rVV10 at one k-point, without spin. A cell counts as relaxed if no force is over 0.15 eV/Å. A learned potential proposes how the ions follow a strain or a field, and directions in which it slides are pinned. That can leave one cell's modulus a fifth too high. The moduli are Voigt's averages, an upper bound. Neighbours are counted within 0.4 Å of the sum of their covalent radii but not across four-membered rings, and their means are over the atoms. The mean bond length averages each kind of bond's median. The formation energy is from the elements' crystals and molecules, whose runs had their own cutoff and k-meshes, with no correction. The electrons' responses are plain r²SCAN's. The spectrum is of independent electrons on a finer mesh, with the empty bands raised by HSE06's shift. Tauc's line is fitted where α is 100,000 to 400,000 per cm. The index is at 1550 nm, from that spectrum alone. The index leaves out the defects' absorption, below the Tauc gap or under 0.25 eV in r²SCAN. A nearly gapless cell's index can be a fifth from the others'.", "check_against_measurements": {"summary": "Against measurements on chalcogenide films and glasses, this method's mean error, and its root-mean-square error in a change, were: density 3% low and 4% (32 cases, and 1 with no value); Young's modulus 14% low and 20% (32 cases); index 7% high and 11% (18 cases); dielectric constant κ 4% high and 24% (8 cases, and 2 with no value); Tauc gap 22% low and 29% (27 cases). Over amorphous materials of all sorts, they were 1% high and 2% for 50 bond lengths, and 1% high and 13% for 53 coordination numbers. Between like materials the Tauc gap did no better than predicting no change. There were too few cases to judge dielectric constant κ. No formation energy or thermal conductivity was compared.", "properties": {"density": {"bar": "met", "least_change_taken_as_resolved": "10%"}, "Young's modulus": {"bar": "missed, with an error in a change of 20%, against a bar of 13% and 44% for predicting no change", "least_change_taken_as_resolved": "22%"}, "refractive index": {"bar": "missed, with an error in a change of 11%, against a bar of 3.5% and 22% for predicting no change", "least_change_taken_as_resolved": "13%"}, "mean bond length": {"bar": "missed, with an error in a change of 2.7% among films, against a bar of 2% and 22% for predicting no change", "least_change_taken_as_resolved": "4%"}, "mean coordination number": {"bar": "missed, with an error in a change of 13% (15% among films), against a bar of 10% and 69% for predicting no change", "least_change_taken_as_resolved": "17%"}}, "failed": {"Tauc gap, between like materials": "an error in a change of 29%, against a bar of 9% and 24% for predicting no change"}}, "atoms_in_the_cell": {"As": 37, "In": 7, "Se": 58}, "density_g_per_cm3": 4.66, "youngs_modulus_gpa": 17.276, "mean_coordination": 2.627, "mean_bond_length_angstrom": 2.489, "formation_energy_ev_per_atom": -0.128, "static_dielectric_constant": 12.586, "refractive_index": 2.887, "tauc_gap_ev": 1.542, "bulk_modulus_gpa": 14.855, "shear_modulus_gpa": 6.613, "electronic_dielectric_constant": 7.936, "hse06_gap_between_levels_at_gamma_ev": 1.587, "failures": [], "structure_from_the_learned_potential": {"cubic_cell_side_angstrom": 14.281, "positions_angstrom": {"As": [[7.908, 13.901, 8.548], [13.51, 13.045, 5.545], [3.182, 11.775, 11.089], [2.803, 7.016, 5.466], [0.551, 2.459, 0.306], [4.71, 10.842, 12.797], [2.756, 8.595, 2.097], [2.846, 8.073, 10.965], [13.597, 6.923, 6.787], [7.601, 10.536, 8.567], [6.498, 7.855, 10.261], [13.667, 9.698, 0.525], [10.324, 6.769, 5.398], [0.507, 3.406, 6.281], [13.137, 5.473, 8.789], [2.527, 4.318, 7.544], [6.552, 1.48, 11.149], [6.73, 2.918, 7.889], [8.516, 3.496, 4.758], [5.321, 12.681, 4.962], [1.914, 5.06, 2.45], [13.149, 14.188, 12.727], [11.192, 4.779, 0.623], [5.37, 10.56, 3.645], [7.519, 9.234, 13.3], [2.235, 11.831, 5.924], [7.907, 0.766, 2.07], [13.497, 7.813, 11.875], [6.118, 11.742, 1.569], [11.776, 12.21, 1.684], [11.327, 12.574, 11.953], [4.977, 2.181, 0.401], [11.326, 5.201, 12.418], [1.533, 2.294, 9.969], [1.291, 1.624, 3.461], [0.818, 11.23, 11.666], [4.828, 3.255, 11.149]], "In": [[8.146, 3.774, 13.886], [10.206, 1.205, 11.522], [11.548, 10.052, 4.764], [6.321, 6.298, 6.63], [8.773, 9.289, 2.351], [11.052, 1.075, 4.187], [10.723, 8.182, 9.179]], "Se": [[13.625, 10.848, 2.678], [0.78, 7.792, 0.869], [13.084, 10.909, 6.593], [9.013, 3.148, 7.07], [13.094, 3.21, 7.92], [8.444, 0.635, 4.376], [7.452, 9.842, 4.553], [6.117, 0.682, 7.26], [8.415, 12.181, 6.933], [3.116, 13.147, 4.059], [10.357, 2.548, 0.355], [6.31, 0.604, 13.351], [1.01, 13.551, 7.094], [12.458, 0.136, 2.195], [9.876, 8.8, 6.604], [8.127, 6.144, 4.636], [1.558, 7.496, 7.49], [0.773, 11.546, 14.05], [11.905, 0.237, 6.484], [3.077, 1.77, 11.828], [6.676, 12.329, 9.911], [10.109, 11.766, 3.366], [9.618, 9.929, 14.236], [4.484, 6.508, 10.163], [6.54, 8.51, 1.076], [10.987, 7.876, 3.3], [3.89, 8.601, 13.071], [2.15, 4.263, 0.188], [0.347, 13.5, 10.969], [8.398, 3.084, 11.176], [7.704, 7.019, 12.191], [5.701, 14.075, 2.273], [9.313, 10.075, 10.2], [4.33, 11.958, 7.083], [4.69, 8.234, 6.285], [5.456, 4.208, 13.313], [10.796, 13.542, 9.852], [5.503, 3.866, 6.074], [3.124, 2.045, 8.164], [1.696, 8.789, 4.273], [1.723, 4.702, 9.762], [13.856, 3.084, 2.456], [10.812, 3.699, 4.117], [14.051, 5.341, 5.065], [12.67, 2.006, 11.687], [3.036, 3.322, 3.713], [9.099, 5.942, 0.704], [7.642, 6.306, 8.858], [3.917, 11.737, 0.584], [9.625, 13.631, 13.273], [3.543, 9.957, 9.607], [3.898, 6.474, 2.255], [13.299, 8.642, 9.627], [13.701, 5.371, 12.128], [1.838, 0.663, 1.3], [6.752, 2.948, 1.936], [11.159, 7.604, 12.454], [10.749, 5.623, 8.826]]}}, "structure_relaxed_by_dft": {"cubic_cell_side_angstrom": 14.271, "positions_angstrom": {"As": [[7.945, 13.978, 8.572], [13.392, 13.074, 5.626], [3.238, 11.705, 11.148], [2.789, 7.021, 5.521], [0.606, 2.448, 0.297], [4.798, 10.785, 12.828], [2.687, 8.562, 2.117], [2.952, 7.985, 10.995], [13.542, 6.901, 6.755], [7.403, 10.626, 8.508], [6.575, 7.84, 10.288], [13.644, 9.602, 0.604], [10.275, 6.746, 5.356], [0.623, 3.374, 6.347], [13.333, 5.496, 8.854], [2.609, 4.329, 7.696], [6.536, 1.422, 11.078], [6.892, 3.063, 7.839], [8.348, 3.66, 4.586], [5.175, 12.721, 4.937], [1.998, 5.007, 2.475], [13.17, 14.111, 12.72], [10.998, 4.244, 1.401], [5.364, 10.543, 3.705], [7.599, 9.229, 13.347], [2.141, 11.83, 6.054], [7.755, 0.769, 1.999], [13.282, 7.998, 11.887], [6.103, 11.787, 1.64], [11.838, 12.152, 1.715], [11.356, 12.501, 11.881], [4.925, 2.192, 0.254], [11.0, 5.445, 11.713], [1.555, 2.142, 9.999], [1.426, 1.534, 3.453], [0.873, 11.136, 11.702], [4.753, 3.17, 11.052]], "In": [[8.145, 3.7, 13.836], [10.246, 1.12, 11.346], [11.674, 10.032, 4.772], [6.339, 6.442, 6.597], [8.824, 9.378, 2.41], [10.972, 0.978, 4.038], [10.651, 8.284, 9.159]], "Se": [[13.689, 10.817, 2.759], [0.74, 7.681, 0.899], [12.882, 11.027, 6.786], [9.118, 3.468, 6.841], [13.159, 3.245, 7.965], [8.368, 0.716, 4.291], [7.486, 9.88, 4.63], [6.328, 0.851, 7.149], [8.259, 12.243, 6.899], [2.944, 12.896, 3.964], [10.182, 2.229, 0.457], [6.318, 0.569, 13.293], [0.964, 13.685, 7.045], [12.547, 0.099, 2.157], [9.897, 8.771, 6.592], [8.052, 6.268, 4.477], [1.513, 7.455, 7.545], [0.754, 11.458, 14.095], [11.847, 0.443, 6.416], [3.079, 1.61, 11.86], [6.59, 12.455, 9.898], [10.171, 11.783, 3.422], [9.676, 9.981, 14.255], [4.594, 6.451, 10.093], [6.629, 8.512, 1.131], [11.039, 7.856, 3.322], [4.049, 8.486, 13.074], [2.169, 4.306, 0.163], [0.372, 13.382, 10.938], [8.38, 3.036, 11.154], [7.8, 6.966, 12.217], [5.527, 14.11, 2.279], [9.128, 10.126, 10.129], [4.255, 12.113, 7.137], [4.629, 8.329, 6.342], [5.442, 4.206, 13.187], [10.919, 13.433, 9.734], [5.536, 3.973, 6.091], [3.268, 2.03, 8.273], [1.639, 8.749, 4.305], [1.756, 4.571, 9.958], [13.967, 3.032, 2.483], [10.746, 3.768, 3.928], [14.047, 5.269, 5.115], [12.671, 1.985, 11.786], [3.181, 3.246, 3.652], [9.302, 5.756, 0.725], [7.764, 6.405, 8.779], [3.934, 11.67, 0.596], [9.539, 13.54, 13.07], [3.614, 9.897, 9.64], [3.934, 6.495, 2.285], [13.242, 8.706, 9.591], [13.364, 5.535, 12.101], [1.942, 0.649, 1.256], [6.663, 3.001, 1.861], [10.868, 7.781, 12.208], [10.896, 5.541, 9.169]]}}, "run_times": ["melt and quench on a learned NEP in LAMMPS, and an anneal on PET-MAD-S 1.6, 6 runs (98 to 102 atoms): 1,173 to 1,727 s each on 4 vCPUs (AMD EPYC).", "r²SCAN+rVV10 relaxation in VASP, 6 runs (98 to 102 atoms): 370 to 1,596 s each on 16 vCPUs (AMD EPYC, Intel Xeon).", "r²SCAN response to a field in VASP, 4 runs (98 to 102 atoms): 1,852 to 2,318 s each on 16 vCPUs (AMD EPYC).", "r²SCAN+rVV10 force constants in VASP, 4 runs (98 to 102 atoms): 454 to 1,178 s each on 16 vCPUs (AMD EPYC, Intel Xeon).", "r²SCAN+rVV10 elastic constants in VASP, 6 runs (98 to 102 atoms): 472 to 1,207 s each on 16 vCPUs (AMD EPYC, Intel Xeon).", "HSE06 levels in VASP, 4 runs (98 to 102 atoms): 189 to 300 s each on 16 vCPUs (AMD EPYC, Intel Xeon).", "r²SCAN optical spectrum in VASP, 4 runs (98 to 102 atoms): 477 to 666 s each on 16 vCPUs (AMD EPYC)."]}